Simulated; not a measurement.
{"formula": "Sc14HfNb", "space_group": "Amm2", "property": "electric field gradients and quadrupole couplings", "method": {"name": "r²SCAN", "program": "dft", "known_error": "In our tests on 74 crystals, none a known magnet or with a U, 83 quadrupole couplings lay typically 10% from the measured ones, but small ones can be far off, and in four salts with nearly degenerate d orbitals Fe's Mössbauer splittings were mostly 1.6 to 3 times too large."}, "notes": ["The gradients are for atoms at rest. Vzz is the tensor's principal value of largest size. A coupling is the size of eQVzz/h, for the isotope's tabulated quadrupole moment Q (Stone, IAEA, INDC(NDS)-0833, 2021). A site's number counts its element's sites in the structure's order.", "Spin–orbit coupling is left out, which can move the gradients at and beside Hf. In our tests it moved some heavy elements' by next to nothing, and Bi's in Bi₂Se₃ by over half.", "The gradients are those of the magnetic state, whose order, uneven filling of the orbitals or slight distortion can give a site a gradient or an asymmetry that the structure's symmetry forbids. Where it makes a site's atoms differ, the largest is given. An NQR line leaves out the hyperfine field of that order, which would split it.", "The remaining notes are on the crystal's structure and ground state.", "r²SCAN can give a metal moments that are too large, or that the real one lacks, and can choose the wrong order."], "caution": "Some of these results are doubtful; see the notes after them.", "structure": {"cell": {"a": 10.481, "b": 6.487, "c": 11.361}, "sites": [["Sc", "2a", 0, 0, 0], ["Sc", "2a", 0, 0, 0.4993], ["Sc", "4c", 0.2555, 0, 0.6686], ["Sc", "4c", 0.2591, 0, 0.1701], ["Sc", "4d", 0, 0.2491, 0.2507], ["Sc", "4e", 0.5, 0.2498, 0.5793], ["Sc", "8f", 0.2607, 0.2479, 0.4128], ["Hf", "2b", 0.5, 0, 0.8296], ["Nb", "2b", 0.5, 0, 0.3301]], "relaxed_in": "r²SCAN", "starting_structure": "a calculated one from the Alexandria database"}, "values": {"sites": {"Sc1": {"Vzz_1e21_V_per_m2": -0.11, "asymmetry": 0.4, "isotope": "45Sc", "quadrupole_coupling_size_MHz": 0.563, "highest_NQR_line_MHz": 0.119}, "Sc2": {"Vzz_1e21_V_per_m2": -0.41, "asymmetry": 0.89, "isotope": "45Sc", "quadrupole_coupling_size_MHz": 2.16, "highest_NQR_line_MHz": 0.423}, "Sc3": {"Vzz_1e21_V_per_m2": 0.81, "asymmetry": 0.71, "isotope": "45Sc", "quadrupole_coupling_size_MHz": 4.32, "highest_NQR_line_MHz": 0.875}, "Sc4": {"Vzz_1e21_V_per_m2": -0.8, "asymmetry": 0.47, "isotope": "45Sc", "quadrupole_coupling_size_MHz": 4.23, "highest_NQR_line_MHz": 0.886}, "Sc5": {"Vzz_1e21_V_per_m2": -0.88, "asymmetry": 0.45, "isotope": "45Sc", "quadrupole_coupling_size_MHz": 4.69, "highest_NQR_line_MHz": 0.983}, "Sc6": {"Vzz_1e21_V_per_m2": 3.18, "asymmetry": 0.88, "isotope": "45Sc", "quadrupole_coupling_size_MHz": 16.9, "highest_NQR_line_MHz": 3.32}, "Sc7": {"Vzz_1e21_V_per_m2": 0.52, "asymmetry": 0.94, "isotope": "45Sc", "quadrupole_coupling_size_MHz": 2.76, "highest_NQR_line_MHz": 0.535}, "Hf": {"Vzz_1e21_V_per_m2": -14.7, "asymmetry": 0.9, "isotope": "177Hf", "quadrupole_coupling_size_MHz": 1200, "highest_NQR_line_MHz": 235}, "Nb": {"Vzz_1e21_V_per_m2": 4.51, "asymmetry": 0.8, "Vzz_axis": "along a", "isotope": "93Nb", "quadrupole_coupling_size_MHz": 34.9, "highest_NQR_line_MHz": 5.5}}}, "ground_state": {"method": "r²SCAN", "program": "dft", "energy_above_hull_meV_per_atom": 70, "magnetic_order": "ferrimagnetic"}, "notes_on_the_results": {"notes": ["By Löwdin's projections, Nb's d orbitals hold 4.54 electrons, and dxy + dx²−y² − (dxz + dyz)/2 − dz² is −0.05, with z along the axis of Vzz. These counts move charge from anions to cations, so they compare only between sites with like neighbours, and to about 0.03 electron. A positive imbalance makes Vzz more positive, but uneven p orbitals, which aren't counted, often outweigh it.", "At Sc1, Sc2, Sc3, Sc4, Sc5, Sc6, Sc7 and Hf, a coarser mesh of k-points may change the gradient by up to a quarter, or by 0.04 × 10²¹ V/m² where it is small.", "Where the asymmetry is near 1, Vzz's sign and axis say little."]}, "run_times": {"this_property": ["r²SCAN single point with electric field gradients, 2 runs (16 atoms, spin-polarised): 87 s (256 k-points) and 2.7 min (480 k-points) on 16 vCPUs (AMD EPYC).", "r²SCAN single point (16 atoms, 600 k-points, spin-polarised): 2.8 min on 16 vCPUs (AMD EPYC).", "Together these used 1.8 vCPU-hours."]}}